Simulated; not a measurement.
{"formula": "Zr6PtBi2", "space_group": "P-62m", "property": "electric field gradients and quadrupole couplings", "method": {"name": "r²SCAN", "program": "dft", "known_error": "These runs use's own PAW data, which differ from the ground state's."}, "notes": ["Spin–orbit coupling is left out, which can move the gradients at and beside Pt and Bi. In our tests it moved some heavy elements' by next to nothing, and Bi's in Bi₂Se₃ by over half.", "We haven't compared a gradient at Pt with measurement, so the known error doesn't cover it."], "caution": "Some of these results are doubtful; see the notes after them.", "structure": {"cell": {"a": 7.95, "c": 3.746}, "sites": [["Zr", "3f", 0.4003, 0, 0], ["Zr", "3g", 0.7538, 0, 0.5], ["Pt", "1a", 0, 0, 0], ["Bi", "2d", "1/3", "2/3", 0.5]], "relaxed_in": "r²SCAN", "starting_structure": "a calculated one, made by putting other elements into a structure from the Materials Project or the Crystallography Open Database and relaxing it with the learned potential PET-OMat"}, "values": {"sites": {"Zr1": {"Vzz_1e21_V_per_m2": 6.21, "asymmetry": 0.92, "isotope": "91Zr", "quadrupole_coupling_size_MHz": 26.4, "highest_NQR_line_MHz": 7.07}, "Zr2": {"Vzz_1e21_V_per_m2": -5.16, "asymmetry": 0.73, "isotope": "91Zr", "quadrupole_coupling_size_MHz": 22.0, "highest_NQR_line_MHz": 6.08}, "Pt": {"Vzz_1e21_V_per_m2": 30.0, "asymmetry": 0.0}, "Bi": {"Vzz_1e21_V_per_m2": 4.24, "asymmetry": 0.0, "Vzz_axis": "along c", "isotope": "209Bi", "quadrupole_coupling_size_MHz": 43.3, "highest_NQR_line_MHz": 7.21}}}, "ground_state": {"method": "r²SCAN", "program": "dft", "energy_above_hull_meV_per_atom": 0, "magnetic_order": "none"}, "notes_on_the_results": {"notes": ["The gradients are for atoms at rest. Vzz is the tensor's principal value of largest size. A coupling is the size of eQVzz/h, for the isotope's tabulated quadrupole moment Q (Stone, IAEA, INDC(NDS)-0833, 2021, and for Bi arXiv:2503.19488). A site's number counts its element's sites in the structure's order.", "By Löwdin's projections in the DFT code, Bi's p orbital along the axis of Vzz holds 1.22 electrons, and the two across it 1.26 each on average. These counts move charge from anions to cations, so they compare only between sites with like neighbours, and to about 0.03 electron. In our tests an imbalance of under 0.2 electron followed the gradient poorly.", "The gradient at Pt is what is left of large parts that cancel.", "At Zr1, Zr2 and Pt, a coarser mesh of k-points may change the gradient by up to a quarter, or by 0.04 × 10²¹ V/m² where it is small.", "Where the asymmetry is near 1, Vzz's sign and axis say little."]}, "run_times": {"this_property": ["r²SCAN single point with electric field gradients (9 atoms, 2,662 k-points): 2.2 min on 4 vCPUs (Intel Xeon).", "r²SCAN single point with electric field gradients on a coarser k-mesh as a check (9 atoms, 1,088 k-points): 92 s on 4 vCPUs (Intel Xeon).", "r²SCAN single point (9 atoms, 637 k-points): 31 s on 4 vCPUs (AMD EPYC).", "Together these used 17 vCPU-minutes."]}}